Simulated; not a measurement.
{"formula": "Sr2NiAl4Ge2", "space_group": "I4/mmm", "property": "electric field gradients and quadrupole couplings", "method": {"name": "r²SCAN", "program": "our DFT code", "known_error": "In our tests on 74 crystals, 83 quadrupole couplings of various elements lay typically 10% from the measured ones, and within 25% four times in five, though small ones can be far off."}, "notes": ["The gradients are for atoms at rest. Vzz is the tensor's principal value of largest size. A coupling is the size of eQVzz/h, for the isotope's tabulated quadrupole moment Q (Stone, IAEA, INDC(NDS)-0833, 2021).", "The gradient at Ni is less sure than the known error says. In our repeats of gradients over 0.3 × 10²¹ V/m² that passed our other checks, our DFT code's and VASP's sizes differed by over a quarter at 17 of 48 sites of Ni and 12 of 44 of Ir, against 4% of all others."], "caution": "Some of these results are doubtful; see the notes after them.", "values": {"sites": {"Sr": {"Vzz_1e21_V_per_m2": 3.04, "asymmetry": 0.0, "isotope": "87Sr", "quadrupole_coupling_size_MHz": 22.4, "highest_NQR_line_MHz": 3.74}, "Ni": {"Vzz_1e21_V_per_m2": -0.6, "asymmetry": 0.0, "isotope": "61Ni", "quadrupole_coupling_size_MHz": 2.33, "highest_NQR_line_MHz": 1.17}, "Al": {"Vzz_1e21_V_per_m2": 3.13, "asymmetry": 0.6, "Vzz_axis": "at right angles to c", "isotope": "27Al", "quadrupole_coupling_size_MHz": 11.1, "highest_NQR_line_MHz": 3.14}, "Ge": {"Vzz_1e21_V_per_m2": 1.31, "asymmetry": 0.0, "isotope": "73Ge", "quadrupole_coupling_size_MHz": 6.19, "highest_NQR_line_MHz": 1.03}}}, "structure": {"cell": {"a": 4.229, "c": 20.702}, "sites": [["Sr", "4e", 0, 0, 0.1844], ["Ni", "2a", 0, 0, 0], ["Al", "8g", 0, 0.5, 0.0625], ["Ge", "4e", 0, 0, 0.3553]], "relaxed_in": "r²SCAN", "starting_structure": "a guess, made by putting other elements into another crystal's structure, and relaxing or resizing it with learned potentials"}, "ground_state": {"method": "r²SCAN", "program": "our DFT code", "energy_above_hull_meV_per_atom": 1, "magnetic_order": "none"}, "notes_on_the_results": {"notes": ["By Löwdin's projections, Al's p orbital along the axis of Vzz holds 0.55 electrons, and the two across it 0.78 each on average. These counts move charge from anions to cations, so they compare only between sites with like neighbours, and to about 0.03 electron. In our tests such counts followed large changes of a gradient, but not always those of about 10%.", "At Sr, Ni and Ge, a coarser mesh of k-points may change the gradient by up to a quarter, or by 0.04 × 10²¹ V/m² where it is small."]}, "run_times": {"this_property": ["Our DFT code, r²SCAN single point with electric field gradients (9 atoms, 2,304 k-points): 20 s on 16 vCPUs (AMD EPYC).", "Our DFT code, r²SCAN single point with electric field gradients (9 atoms, 1,125 k-points): 27 s on 4 vCPUs (AMD EPYC).", "Our DFT code, r²SCAN single point (9 atoms, 576 k-points): 19 s on 4 vCPUs (AMD EPYC).", "Together these used 8.4 vCPU-minutes."]}}